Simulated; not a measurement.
{"formula": "Sc3ZnAl3Ge2", "space_group": "P-62m", "property": "orbital make-up of the electronic states", "method": {"name": "r²SCAN, with Löwdin's projections of the states", "program": "our DFT code", "known_error": "In our tests on 61 crystals, our DFT code and VASP agreed within 0.05 eV on a centre and 1 point on a share nine times in ten, but another choice of orbitals often changes a share by 10 to 60% of itself, and typically moves a centre by 0.1 eV, or by 0.3 for an early metal's d and 0.7 for a metal's p."}, "notes": ["Our DFT code projects the states on free atoms' orbitals, made orthogonal by Löwdin's method, and our own script averages over energy, so counts and shares are approximate.", "A shell's centre is the mean energy of the middle 80% of its filled states, over all its element's atoms, and its marks are the means around their 10% and 90% points. Its count includes its share of the bonds, so a formally empty shell has one too.", "In our tests against measurement (in arXiv:1505.05245 and arXiv:2007.11150), r²SCAN put the d states of Zn and Cd 1.6 to 3.2 eV too high.", "Energies are from the Fermi level, and states are counted down to −17 eV. A shell may have gaps between its marks, so its centre is a mean and needn't be a level. Weight in a distant band can pull a mark far out, and the centre too.", "Densities of states are of both spins, and are converged to about 5%, except beside narrow peaks and in dips. Those at the Fermi level are averaged over about 0.1 eV, so beside a steep edge they take in its tail.", "The rest of the states lies in shells that aren't named, such as most elements' outer s, or in no orbital, as between the atoms. Most metals' empty p shells aren't projected on, so their neighbours' counts and shares take in part of that weight.", "The d shell of Sc is wide enough to take in part of the neighbours' states, so its weight in the filled states and at the Fermi level can be too high."], "structure": {"cell": {"a": 6.797, "c": 3.948}, "sites": [["Sc", "3f", 0.4003, 0, 0], ["Zn", "1a", 0, 0, 0], ["Al", "3g", 0.7551, 0, 0.5], ["Ge", "2d", "1/3", "2/3", 0.5]], "relaxed_in": "r²SCAN", "starting_structure": "a calculated one from the Alexandria database"}, "values": {"filled_shells": {"Sc 3d": {"electrons_per_atom": 2.0, "centre_eV": -2.1, "lower_mark_eV": -6.3, "upper_mark_eV": -0.2}, "Zn 3d": {"electrons_per_atom": 9.9, "centre_eV": -8.33, "lower_mark_eV": -8.5, "upper_mark_eV": -8.1}, "Al 3p": {"electrons_per_atom": 2.5, "centre_eV": -3.95, "lower_mark_eV": -9.0, "upper_mark_eV": -1.0}, "Ge 4s": {"electrons_per_atom": 1.3, "centre_eV": -9.32, "lower_mark_eV": -10.7, "upper_mark_eV": -4.5}, "Ge 4p": {"electrons_per_atom": 3.2, "centre_eV": -3.34, "lower_mark_eV": -6.1, "upper_mark_eV": -1.3}}, "states_at_the_fermi_level_per_eV_per_atom": 0.48, "mean_states_per_eV_per_atom_in_ranges_from_the_fermi_level": {"−1.5 to 0 eV": 0.35, "−0.3 to 0 eV": 0.44, "0 to 0.3 eV": 0.44, "0 to 1.5 eV": 0.62}, "shares_at_the_fermi_level_percent": {"Sc 3d": 63, "Al 3p": 14, "Ge 4p": 10, "Zn 3d": 1, "the rest": 12}, "states_at_the_fermi_level_per_eV_per_atom_of_its_element": {"Sc 3d": 0.91, "Zn 3d": 0.022, "Al 3p": 0.21, "Ge 4s": 0.01, "Ge 4p": 0.21}}, "ground_state": {"method": "r²SCAN", "program": "our DFT code", "energy_above_hull_meV_per_atom": 6, "magnetic_order": "none"}, "notes_on_the_results": {"notes": ["Within 1.5 eV of the Fermi level the density of states, per eV and atom and averaged over about 0.1 eV, is highest (1.08) at +0.95 eV. Within 1.5 eV of the Fermi level it is lowest (0.15) at −1.25 eV."]}, "run_times": {"this_property": ["Our DFT code, r²SCAN single point with density of states (9 atoms, 324 k-points, 2,057-point k-mesh for the density of states): 57 s on 4 vCPUs (AMD EPYC)."]}}